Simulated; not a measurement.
{"formula": "YZn3As3", "space_group": "P6_3/mmc", "property": "lattice thermal conductivity", "of": {"temperature_K": 300}, "method": {"name": "harmonic phonons by finite displacements in r²SCAN", "program": "Our DFT code for the forces and phonopy 4.13 for the interpolation, with our own scripts for the force constants and sums", "known_error": "In our tests of r²SCAN, 11 of 136 crystals with a measured structure had an imaginary mode, and in 7 crystals whose lowest mode was at 20i to 73i cm⁻¹, VASP's lay within 9 cm⁻¹ of it."}, "caution": "Some of these results are doubtful; see the notes after them.", "structure": {"cell": {"a": 4.11, "c": 20.412}, "sites": [["Y", "2a", 0, 0, 0], ["Zn", "2c", "1/3", "2/3", 0.25], ["Zn", "4f", "1/3", "2/3", 0.6283], ["As", "2d", "1/3", "2/3", 0.75], ["As", "4f", "1/3", "2/3", 0.0841]], "relaxed_in": "r²SCAN", "starting_structure": "a calculated one, made by putting other elements into a structure from the Materials Project or the Crystallography Open Database and relaxing it with the learned potential PET-OMat"}, "values": {"conductivity_W_per_m_K": null}, "ground_state": {"method": "r²SCAN", "program": "our DFT code", "energy_above_hull_meV_per_atom": 0, "magnetic_order": "none"}, "notes_on_the_results": {"notes": ["No conductivity was calculated, since the Boltzmann equation needs every phonon to be real.", "There are imaginary modes at 2 of the 4 wavevectors that were calculated. The lowest calculated mode is 24i cm⁻¹ at Γ. It has 52% of its kinetic energy on As and 44% on Zn, and moves the atoms mostly perpendicular to c. So the crystal would probably distort at 0 K, unless zero-point motion prevents it. Heat can make such a structure stable, which harmonic phonons can't show.", "The remaining notes are on the crystal's structure and ground state.", "Only estimates put some other structures of this formula higher, so one may still be lower. They rest partly on a stored DFT result in our DFT code's r²SCAN+rVV10, shifted by a fit to the scale of our DFT code's r²SCAN, and partly on a structure that a learned potential relaxed, and DFT didn't.", "In r²SCAN, a gap as narrow as this crystal's is often half the real one, or less."]}, "run_times": {"this_property": ["Our DFT code, r²SCAN single point (14 atoms, 200 k-points): 32 s on 4 vCPUs (AMD EPYC).", "Our DFT code, r²SCAN single point, 29 runs: from 28 s (14 atoms, 200 k-points) to 99 s (28 atoms, 100 k-points) on 16 vCPUs (AMD EPYC), summing to 27 min.", "Our DFT code, r²SCAN DFPT permittivity and Born charges with their ground state (14 atoms, 128 k-points, 507-point k-mesh for the density and further k-points of its own for the field's response): 3.5 min on 16 vCPUs (AMD EPYC).", "phonopy, phonon spectrum and thermal properties from given force constants (14 atoms): 3 s on 4 vCPUs (AMD EPYC).", "phonopy, phonon density of states from given force constants (14 atoms): 2 s on 4 vCPUs (AMD EPYC).", "Together these used 8.1 vCPU-hours."]}}